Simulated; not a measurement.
{"material": "amorphous Ta₁O₁.₅₂N₀.₆₅ on monolayer MoS₂", "family": "amorphous insulators on monolayer channels", "design": {"channel": "MoS2", "host": "Ta", "guest": null, "share": 0.5, "nitrogen": 0.3}, "what": "one periodic stack of amorphous Ta₁O₁.₅₂N₀.₆₅ and monolayer MoS₂, with two interfaces", "formula": "Mo12Ta35H8N23O57S24", "method": "A stack is periodic, with one perfect trigonal prismatic sheet of 12 formula units between the two faces of a film of the insulator. The film was melted and quenched alone by the learned potential PET-MAD, with every mass set to 25 u, and four hydrogens on each face, which extra anions balance (two H₂O in an oxide). Restraints kept it within 21 Å, the anions apart, and each hydrogen on an anion near its face. That potential, with D3's dispersion, laid the sheet on the film and set the stack's height. Then r²SCAN+rVV10 relaxed its atoms for up to about eight steps at Γ, and r²SCAN at one other k-point lined up the sheet and the film's middle by the potentials at their atoms. The insulator's edges are medians over 6 cells of the glass alone, which PET-MAD quenched and r²SCAN relaxed. They are from PBE0 with 1/ε∞ of exact exchange, in one snapshot of PET-MAD's zero-point and 300 K vibrations. The sheet is cut from the 2H crystal, as r²SCAN+rVV10 relaxes that. Its edges are the free sheet's in HSE06, each moved as spin–orbit coupling moves r²SCAN's. The code is our DFT code, but for the crystal, the spin–orbit shifts and the glass's ε∞, which are VASP's.", "check_against_measurements": {"summary": "This method failed its check, against 20 barriers for holes by photoemission on MoS₂ and WS₂ of one or more layers. A change of insulator was 1.31 eV off (root mean square), where 0.5 was allowed and predicting no change gives 1.28. The values were 1.0 eV off, and the worst, one each of TiO₂ and ZnO, 2.5 eV. Three changes of channel on silica were 0.95 eV off, against 0.57. Six conduction edges by internal photoemission were from 0.4 eV too low to 1.4 eV too high. These figures are from before hydrogen was tethered to the anions in the melt. The channel's gap, which the barrier for electrons subtracts, is unchecked, as are the density, the permittivity and the bonds.", "properties": {}}, "caveats": ["The barriers rest on the dipoles of the film's faces, which the potential and the assumed amount of hydrogen set, and the standard errors leave that out. The potential feels no long-range field, and nothing keeps a film unpolarised. So a stack's barriers are for the film's middle, between faces whose own can differ by 2 eV. An insulator that is grown on a sheet may meet it quite differently, and its screening of the sheet's gap isn't included.", "A stack has a gap if r²SCAN gives it over 0.3 eV at its one k-point. The others are averaged in, and the mean is unsound if they are the majority.", "By our own rule, a cell is partly crystallised if its cations' strongest Bragg peak is over half a perfect crystal's. Glassy ones have 0.15 to 0.4 of it, and some lie between.", "The hybrid's gaps of these glasses can miss those of real films by about 2 eV either way. Silica's is 9.9 eV against a measured 8.9 (Afanas'ev and Stesmans, 2000).", "The quick quench leaves defects in some films, such as molecules of water, or silicon with under four anions."], "this_stack": {"electron_barrier_ev": 0.648, "hole_barrier_ev": 1.076, "r2scan_gap_at_one_k_point_ev": 2.075}, "mean_of_all_stacks": {"electron_barrier_ev": 0.726, "hole_barrier_ev": 0.997, "percent_with_a_gap": 93.75}, "partly_crystallised": false, "strongest_bragg_peak_of_the_cations": 0.28, "closest_pair_across_without_hydrogen": {"atoms": "S–O", "angstrom": 2.99}, "hydrogens_on_no_anion": 0, "quench_ps": 13.8, "structure_from_learned_potential": {"lattice_angstrom": [[11.0, 0.0, 0.0], [-5.5, 9.526, 0.0], [0.0, 0.0, 25.459]], "sites_fractional": [["Mo", 0.1707, 0.6681, 0.0593], ["S", 0.8366, 0.3341, 0.9987], ["S", 0.837, 0.3357, 0.1212], ["Mo", 0.3373, 0.0014, 0.0596], ["S", 0.0038, 0.6676, 0.998], ["S", 0.0044, 0.6698, 0.1197], ["Mo", 0.1707, 0.1688, 0.0596], ["S", 0.8366, 0.835, 0.998], ["S", 0.8372, 0.8342, 0.1193], ["Mo", 0.336, 0.5012, 0.0598], ["S", 0.0038, 0.1692, 0.9987], ["S", 0.0038, 0.1688, 0.1208], ["Mo", 0.5034, 0.8348, 0.06], ["S", 0.1697, 0.501, 0.9987], ["S", 0.1697, 0.502, 0.1206], ["Mo", 0.5034, 0.3346, 0.0598], ["S", 0.1718, 0.0028, 0.998], ["S", 0.1697, 0.0014, 0.1204], ["Mo", 0.6694, 0.6672, 0.059], ["S", 0.3381, 0.3359, 0.9991], ["S", 0.3367, 0.3351, 0.1209], ["Mo", 0.837, 0.002, 0.0597], ["S", 0.5023, 0.6682, 0.9985], ["S", 0.5035, 0.6674, 0.1203], ["Mo", 0.671, 0.1686, 0.0604], ["S", 0.3374, 0.8348, 0.9987], ["S", 0.3368, 0.8349, 0.1209], ["Mo", 0.8363, 0.5009, 0.0595], ["S", 0.5056, 0.1686, 0.9993], ["S", 0.503, 0.1679, 0.1209], ["Mo", 0.0043, 0.8352, 0.0585], ["S", 0.6697, 0.5008, 0.9983], ["S", 0.6688, 0.5014, 0.1203], ["Mo", 0.0031, 0.3352, 0.0598], ["S", 0.6701, 0.0022, 0.9995], ["S", 0.6706, 0.0018, 0.1213], ["N", 0.1178, 0.0891, 0.6774], ["O", 0.836, 0.5451, 0.2173], ["Ta", 0.6849, 0.5535, 0.8215], ["O", 0.3033, 0.9507, 0.5206], ["O", 0.2197, 0.0565, 0.4324], ["O", 0.8106, 0.4041, 0.6819], ["N", 0.5112, 0.5509, 0.5016], ["O", 0.0397, 0.5231, 0.7433], ["Ta", 0.1849, 0.8047, 0.3298], ["O", 0.3491, 0.6657, 0.77], ["O", 0.903, 0.2092, 0.3852], ["O", 0.6309, 0.4382, 0.8751], ["O", 0.484, 0.518, 0.799], ["O", 0.7998, 0.0063, 0.8836], ["Ta", 0.3253, 0.2333, 0.407], ["N", 0.0619, 0.406, 0.6503], ["N", 0.7706, 0.5709, 0.3119], ["O", 0.7662, 0.2622, 0.7804], ["O", 0.252, 0.5452, 0.5511], ["O", 0.1753, 0.415, 0.7926], ["O", 0.3198, 0.9846, 0.6649], ["Ta", 0.2713, 0.0867, 0.7121], ["Ta", 0.1513, 0.8894, 0.4756], ["O", 0.9399, 0.8387, 0.4339], ["Ta", 0.138, 0.5725, 0.5981], ["O", 0.0424, 0.924, 0.5224], ["Ta", 0.6101, 0.2953, 0.6323], ["O", 0.7433, 0.3837, 0.4989], ["Ta", 0.3563, 0.949, 0.5937], ["O", 0.3649, 0.588, 0.3993], ["O", 0.5299, 0.8733, 0.7152], ["Ta", 0.7389, 0.8943, 0.2831], ["Ta", 0.7433, 0.4006, 0.2708], ["O", 0.4836, 0.0452, 0.7837], ["Ta", 0.875, 0.9194, 0.4881], ["O", 0.1037, 0.731, 0.2523], ["Ta", 0.9441, 0.5038, 0.4769], ["Ta", 0.5439, 0.723, 0.7696], ["O", 0.252, 0.8478, 0.4023], ["Ta", 0.6682, 0.4897, 0.4689], ["Ta", 0.5204, 0.1269, 0.308], ["Ta", 0.8605, 0.9447, 0.8224], ["O", 0.1794, 0.7584, 0.601], ["Ta", 0.6486, 0.0648, 0.7446], ["O", 0.8724, 0.7885, 0.6405], ["O", 0.8862, 0.3523, 0.2698], ["O", 0.7865, 0.8614, 0.5535], ["O", 0.6935, 0.7371, 0.8249], ["Ta", 0.731, 0.6804, 0.5883], ["O", 0.7518, 0.8164, 0.3475], ["O", 0.1803, 0.2605, 0.3732], ["Ta", 0.5196, 0.6791, 0.4484], ["N", 0.9778, 0.8842, 0.8521], ["O", 0.7613, 0.256, 0.5964], ["O", 0.7819, 0.6386, 0.5219], ["Ta", 0.0629, 0.8025, 0.8145], ["N", 0.5691, 0.2418, 0.2488], ["O", 0.4229, 0.1581, 0.881], ["O", 0.1767, 0.634, 0.3477], ["O", 0.6506, 0.4398, 0.7579], ["O", 0.2412, 0.271, 0.8853], ["N", 0.6414, 0.0353, 0.3109], ["N", 0.2257, 0.842, 0.8541], ["O", 0.8704, 0.8969, 0.7437], ["Ta", 0.1574, 0.271, 0.6436], ["N", 0.4618, 0.2742, 0.6821], ["O", 0.9548, 0.1113, 0.4738], ["O", 0.408, 0.1897, 0.3512], ["O", 0.6374, 0.6083, 0.4114], ["O", 0.1586, 0.9268, 0.7567], ["O", 0.5504, 0.652, 0.6025], ["O", 0.6361, 0.1508, 0.6815], ["N", 0.3213, 0.2369, 0.7706], ["O", 0.6974, 0.2884, 0.3396], ["O", 0.0145, 0.1274, 0.8042], ["Ta", 0.9044, 0.7095, 0.2612], ["O", 0.6687, 0.4806, 0.6087], ["O", 0.4813, 0.1567, 0.588], ["N", 0.0109, 0.8038, 0.3319], ["Ta", 0.1989, 0.2689, 0.8138], ["N", 0.8874, 0.6073, 0.8048], ["Ta", 0.0693, 0.2728, 0.4291], ["N", 0.8287, 0.8211, 0.2403], ["Ta", 0.3245, 0.4257, 0.5297], ["N", 0.0729, 0.4517, 0.4426], ["N", 0.5555, 0.6362, 0.709], ["O", 0.7147, 0.9007, 0.6497], ["Ta", 0.2351, 0.6566, 0.423], ["N", 0.0986, 0.6911, 0.4738], ["O", 0.5282, 0.9436, 0.8859], ["Ta", 0.859, 0.2467, 0.6521], ["O", 0.3436, 0.9487, 0.2963], ["O", 0.3951, 0.7502, 0.4698], ["Ta", 0.2095, 0.5247, 0.7254], ["O", 0.9845, 0.502, 0.5541], ["Ta", 0.5127, 0.7749, 0.6468], ["N", 0.2791, 0.3994, 0.6993], ["O", 0.6943, 0.8504, 0.4549], ["O", 0.8374, 0.1191, 0.7131], ["O", 0.4973, 0.3299, 0.4442], ["O", 0.9483, 0.1404, 0.625], ["Ta", 0.8277, 0.6969, 0.3755], ["N", 0.2379, 0.3111, 0.4713], ["Ta", 0.4093, 0.993, 0.8521], ["N", 0.8386, 0.556, 0.424], ["O", 0.3027, 0.6478, 0.6632], ["N", 0.8995, 0.0949, 0.2796], ["Ta", 0.8235, 0.194, 0.3187], ["N", 0.4777, 0.8804, 0.5972], ["Ta", 0.4574, 0.4168, 0.7266], ["Ta", 0.8417, 0.4436, 0.7551], ["O", 0.6771, 0.9372, 0.792], ["N", 0.278, 0.304, 0.5881], ["Ta", 0.8948, 0.9565, 0.675], ["N", 0.5534, 0.7991, 0.2473], ["H", 0.1248, 0.6789, 0.2271], ["H", 0.5229, 0.7214, 0.2205], ["H", 0.4797, 0.8274, 0.2516], ["H", 0.9965, 0.1202, 0.2672], ["H", 0.8487, 0.0298, 0.9168], ["H", 0.504, 0.2552, 0.8808], ["H", 0.2959, 0.2295, 0.8978], ["H", 0.629, 0.9721, 0.8867]]}, "structure_after_r2scan": {"lattice_angstrom": [[11.0, 0.0, 0.0], [-5.5, 9.526, 0.0], [0.0, 0.0, 25.459]], "sites_fractional": [["Mo", 0.1923, 0.7317, 0.0568], ["S", 0.8588, 0.3985, 0.9954], ["S", 0.8593, 0.3972, 0.1178], ["Mo", 0.3594, 0.0653, 0.0571], ["S", 0.0255, 0.7314, 0.9956], ["S", 0.0259, 0.7323, 0.1183], ["Mo", 0.1927, 0.2317, 0.0568], ["S", 0.8602, 0.8984, 0.9956], ["S", 0.859, 0.8993, 0.1177], ["Mo", 0.359, 0.5649, 0.0565], ["S", 0.0265, 0.232, 0.9951], ["S", 0.0257, 0.2316, 0.118], ["Mo", 0.5257, 0.8982, 0.0565], ["S", 0.1924, 0.5653, 0.9952], ["S", 0.1922, 0.5648, 0.1181], ["Mo", 0.5264, 0.399, 0.057], ["S", 0.193, 0.0647, 0.9957], ["S", 0.1926, 0.0653, 0.1185], ["Mo", 0.6926, 0.7317, 0.0566], ["S", 0.3601, 0.3986, 0.9956], ["S", 0.3591, 0.3985, 0.1182], ["Mo", 0.8593, 0.0655, 0.0565], ["S", 0.5259, 0.7314, 0.9951], ["S", 0.5256, 0.7313, 0.1176], ["Mo", 0.6925, 0.2316, 0.0569], ["S", 0.3585, 0.8988, 0.9955], ["S", 0.3593, 0.8981, 0.1183], ["Mo", 0.859, 0.565, 0.0571], ["S", 0.5264, 0.2325, 0.996], ["S", 0.5262, 0.232, 0.1183], ["Mo", 0.0264, 0.8987, 0.0569], ["S", 0.6929, 0.5653, 0.9955], ["S", 0.6925, 0.5657, 0.1184], ["Mo", 0.0258, 0.3982, 0.0565], ["S", 0.6921, 0.0654, 0.9954], ["S", 0.6923, 0.0644, 0.1182], ["N", 0.1046, 0.0655, 0.6775], ["O", 0.8559, 0.5406, 0.217], ["Ta", 0.6704, 0.5246, 0.8227], ["O", 0.2933, 0.9315, 0.5214], ["O", 0.2238, 0.0503, 0.4343], ["O", 0.7954, 0.3771, 0.6813], ["N", 0.5187, 0.5437, 0.5031], ["O", 0.0273, 0.4981, 0.7422], ["Ta", 0.196, 0.8056, 0.3325], ["O", 0.3368, 0.6411, 0.7717], ["O", 0.8807, 0.1954, 0.3941], ["O", 0.6182, 0.412, 0.8772], ["O", 0.4714, 0.4907, 0.7989], ["O", 0.7867, 0.9716, 0.8833], ["Ta", 0.3187, 0.2312, 0.4129], ["N", 0.048, 0.3784, 0.6496], ["N", 0.7778, 0.5675, 0.3092], ["O", 0.7573, 0.2339, 0.7788], ["O", 0.251, 0.5343, 0.5511], ["O", 0.1628, 0.3886, 0.7928], ["O", 0.3066, 0.9605, 0.6651], ["Ta", 0.2555, 0.0589, 0.7127], ["Ta", 0.1442, 0.8755, 0.4748], ["O", 0.9435, 0.828, 0.4342], ["Ta", 0.1294, 0.5491, 0.5989], ["O", 0.0365, 0.9085, 0.5241], ["Ta", 0.5982, 0.272, 0.6319], ["O", 0.7409, 0.367, 0.497], ["Ta", 0.3416, 0.9242, 0.5938], ["O", 0.3611, 0.5622, 0.4028], ["O", 0.5175, 0.8454, 0.715], ["Ta", 0.7649, 0.8826, 0.2807], ["Ta", 0.7502, 0.3949, 0.2696], ["O", 0.4726, 0.0153, 0.7852], ["Ta", 0.873, 0.9044, 0.4887], ["O", 0.1226, 0.7211, 0.2562], ["Ta", 0.942, 0.4908, 0.4767], ["Ta", 0.5319, 0.6961, 0.7697], ["O", 0.2508, 0.8393, 0.4058], ["Ta", 0.6646, 0.4741, 0.4697], ["Ta", 0.5105, 0.1414, 0.3113], ["Ta", 0.8507, 0.9168, 0.8214], ["O", 0.1663, 0.7335, 0.6023], ["Ta", 0.6352, 0.0363, 0.7447], ["O", 0.8609, 0.7636, 0.6388], ["O", 0.8807, 0.3325, 0.2743], ["O", 0.7704, 0.8356, 0.5518], ["O", 0.6813, 0.7099, 0.8238], ["Ta", 0.7162, 0.6588, 0.587], ["O", 0.759, 0.8058, 0.3475], ["O", 0.1583, 0.2362, 0.3775], ["Ta", 0.5219, 0.6646, 0.4474], ["N", 0.9642, 0.8524, 0.8514], ["O", 0.7466, 0.2287, 0.5957], ["O", 0.7822, 0.6157, 0.5247], ["Ta", 0.0492, 0.7709, 0.8137], ["N", 0.5681, 0.2482, 0.2497], ["O", 0.4098, 0.1235, 0.8831], ["O", 0.2007, 0.6368, 0.3489], ["O", 0.6379, 0.4112, 0.7589], ["O", 0.2317, 0.2457, 0.886], ["N", 0.6125, 0.0356, 0.3217], ["N", 0.2121, 0.8095, 0.8526], ["O", 0.8599, 0.8699, 0.7424], ["Ta", 0.1453, 0.2482, 0.6426], ["N", 0.45, 0.2477, 0.6831], ["O", 0.9522, 0.0977, 0.4789], ["O", 0.4091, 0.2164, 0.3531], ["O", 0.635, 0.5894, 0.4102], ["O", 0.1426, 0.897, 0.7561], ["O", 0.5283, 0.6201, 0.6021], ["O", 0.627, 0.1245, 0.6812], ["N", 0.3064, 0.2094, 0.7702], ["O", 0.6963, 0.298, 0.3411], ["O", 0.003, 0.1007, 0.8044], ["Ta", 0.9245, 0.7024, 0.261], ["O", 0.6508, 0.4547, 0.6082], ["O", 0.4672, 0.1325, 0.5891], ["N", 0.0166, 0.7888, 0.3342], ["Ta", 0.1867, 0.2429, 0.8149], ["N", 0.8729, 0.5772, 0.8045], ["Ta", 0.0552, 0.2561, 0.4316], ["N", 0.8629, 0.8242, 0.2371], ["Ta", 0.3288, 0.4194, 0.5325], ["N", 0.0722, 0.4427, 0.4421], ["N", 0.543, 0.6078, 0.7093], ["O", 0.7002, 0.8685, 0.6475], ["Ta", 0.2361, 0.6433, 0.4237], ["N", 0.0962, 0.6779, 0.4737], ["O", 0.5121, 0.8992, 0.8839], ["Ta", 0.8438, 0.2168, 0.6508], ["O", 0.3309, 0.9684, 0.2993], ["O", 0.4011, 0.7415, 0.4674], ["Ta", 0.199, 0.5007, 0.7266], ["O", 0.9798, 0.4781, 0.5534], ["Ta", 0.5005, 0.7496, 0.6457], ["N", 0.2643, 0.3723, 0.699], ["O", 0.6979, 0.8373, 0.4519], ["O", 0.8213, 0.0836, 0.7105], ["O", 0.4874, 0.3107, 0.4529], ["O", 0.9353, 0.1132, 0.6235], ["Ta", 0.8281, 0.6806, 0.3741], ["N", 0.2343, 0.3111, 0.4734], ["Ta", 0.3973, 0.9591, 0.8536], ["N", 0.8365, 0.5432, 0.4237], ["O", 0.2908, 0.621, 0.6639], ["N", 0.8844, 0.0849, 0.2868], ["Ta", 0.7972, 0.1784, 0.3273], ["N", 0.4644, 0.8566, 0.5976], ["Ta", 0.4445, 0.3905, 0.7265], ["Ta", 0.8283, 0.4158, 0.7546], ["O", 0.6684, 0.9107, 0.7907], ["N", 0.27, 0.2862, 0.588], ["Ta", 0.8839, 0.9319, 0.6739], ["N", 0.5797, 0.8129, 0.2483], ["H", 0.1393, 0.656, 0.2364], ["H", 0.5312, 0.7339, 0.2221], ["H", 0.5202, 0.8569, 0.2566], ["H", 0.9856, 0.1374, 0.2744], ["H", 0.8274, 0.9717, 0.9172], ["H", 0.4911, 0.2204, 0.8833], ["H", 0.2855, 0.2022, 0.898], ["H", 0.6142, 0.933, 0.8862]]}, "definitions": "The barrier for holes is the channel's valence edge less the insulator's, and that for electrons is the insulator's conduction edge less the channel's. By our own rule, the glass's valence edge passes over one filled level for every 20 anions, which in oxides usually puts it 0.2 to 0.7 eV under the highest, and with nitrogen can put it further. Its conduction edge passes over up to as many empty levels that are spread over fewer than ten atoms.", "run_times": ["r²SCAN and HSE06 on the channel in our DFT code, 2 runs (3 to 12 atoms): 8 to 30 s each on 16 vCPUs (AMD EPYC, Intel Xeon).", "melt, quench and vibrations of the glass with PET-MAD, 6 runs (98 atoms): 1,614 to 2,679 s each on 4 vCPUs (AMD EPYC).", "r²SCAN relaxation of the glass in our DFT code, 6 runs (98 atoms): 198 to 735 s each on 16 vCPUs (AMD EPYC, Intel Xeon).", "levels of the glass in our DFT code, once with HSE06 and twice with dielectric-dependent PBE0, 6 runs (98 atoms): 195 to 745 s each on 16 vCPUs (AMD EPYC, Intel Xeon).", "melt and quench of the film with PET-MAD, 16 runs (123 atoms): 758 to 1,588 s each on 4 vCPUs (AMD EPYC, Intel Xeon).", "relaxation of the sheet on the film with PET-MAD and D3, 16 runs (159 atoms): 485 to 645 s each on 4 vCPUs (AMD EPYC).", "r²SCAN+rVV10 relaxation of the stack in our DFT code, 16 runs (159 atoms): 63 to 234 s each on 16 vCPUs (AMD EPYC, Intel Xeon)."]}